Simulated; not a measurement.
{"formula": "Li6MnFe2O6", "space_group": "C2/m", "property": "magnetic ground state among collinear orders", "method": {"name": "r²SCAN+U (U = 1.7 eV on Mn and 2.5 eV on Fe)", "program": "dft", "known_error": "On oxides and halides with a U in our tests, it told rightly whether a magnet has a net moment or is an antiferromagnet in 158 of 184, missed measured ordered moments by 0.3 μB on average, and gave an order to 10 of 11 that really have none. Its competing phases and elements may have used any of our builds. Put on one zero, their energies agreed within 0.13 meV per atom in nine of ten, but about one magnetic run in fifty ended in another state."}, "notes": ["The moments are spins alone, and a site's is that within a sphere whose radius is about 0.4 of its atom's shortest bond.", "A label such as O1 counts that element's sites, in the structure's order.", "In our tests on oxides, the gap in r²SCAN with a U missed measured ones by 0.5 eV on average, and was about as often too wide as too narrow."], "caution": "Some of these results are doubtful; see the notes after them.", "values": {"magnetic_order": "ferrimagnetic", "kind_of_order_is_decided_in_this_method": false, "net_moment_μB_per_formula_unit": 3.0, "magnetisation_T": 0.26, "site_moments_μB": {"Mn": -4.17, "Fe": 3.41, "O1": 0.11, "O2": 0.03}, "list_of_orders": [{"order": "the ground state's order (spins opposed in none of the Fe–Fe pairs at 3.11 Å, all of the Fe–Mn pairs at 3.12 Å and all at 5.18 Å)", "energy_meV_per_magnetic_atom": -4.8}, {"order": "spins opposed in all of the Fe–Fe pairs at 3.11 Å, all of the Fe–Mn pairs at 3.12 Å and all at 5.18 Å", "energy_meV_per_magnetic_atom": -4.6}, {"order": "spins opposed in none of the Fe–Fe pairs at 3.11 Å, all of the Fe–Mn pairs at 3.12 Å and none at 5.18 Å", "energy_meV_per_magnetic_atom": -4.5}, {"order": "parallel spins", "energy_meV_per_magnetic_atom": 0}]}, "structure": {"cell": {"a": 11.507, "b": 3.257, "c": 7.594, "beta": 108.45}, "sites": [["Li", "4i", 0.0099, 0, 0.6536], ["Li", "4i", 0.3206, 0, 0.0103], ["Li", "4i", 0.3455, 0, 0.3258], ["Mn", "2a", 0, 0, 0], ["Fe", "4i", 0.3316, 0, 0.6692], ["O", "4i", 0.1454, 0, 0.536], ["O", "4i", 0.1926, 0, 0.133], ["O", "4i", 0.4806, 0, 0.2037]], "relaxed_in": "r²SCAN+U (U = 1.7 eV on Mn and 2.5 eV on Fe)", "starting_structure": "a calculated one from the Materials Project"}, "ground_state": {"method": "r²SCAN+U", "program": "dft", "energy_above_hull_meV_per_atom": 63}, "notes_on_the_results": {"notes": ["By their coarse meshes of k-points, the list's energies can be several meV off.", "The lowest calculated mixture of competing phases rests on the fitted energy of Fe, with which that metal's compounds are usually off by 0.1 eV for each of its atoms, and seldom by over 0.3. Alloys and other metal-rich compounds of Fe are left out in r²SCAN+U, and one of them might lower the mixture.", "The magnetic order is undecided, since the lowest states are too close to rank with confidence. One of them has opposed spins and no net moment, and the values are for another. Spins are opposed in all of the Fe–Mn pairs at 3.10 Å and in none of the Fe–Fe pairs at 3.12 Å.", "This is the lowest state found from 13 collinear starts. The list's distances and energies, per Mn or Fe atom, are from rougher runs with fewer k-points, on the structure relaxed from parallel spins. With the two compared states relaxed and with the full k-points, this state lies 5.7 meV per Mn or Fe atom below parallel spins. The list leaves out further states, from −4.3 up.", "The electrons with a U may settle in several states, and this is the lowest that a search found in this cell."]}}